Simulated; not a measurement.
{"formula": "AgInTeS", "space_group": "Cc", "property": "point defect", "of": {"defect": "Ag on In's site"}, "method": {"name": "HSE06 supercell at one k-point, with the atoms held where r²SCAN+rVV10 left them after a search in PBEsol, and corrected for its size", "program": "VASP 6.6.1, with our DFT code for the band gap and the permittivities, and pydefect 0.10.1 for the correction"}, "notes": ["Charges from +2 to −4 were calculated, in a supercell of 48 atoms whose images lie 11.4 Å apart. There, at one mean-value k-point, away from Γ, VASP relaxed 21 defect structures with PBEsol, and then, with r²SCAN+rVV10, the best at each charge that the defect held. A relaxation stops, often at its first step in the second functional, once it is predicted to gain under 4 meV more in the first or 8 meV in the second, and that gain is counted. One that runs out of steps may have up to 50 meV left. The size correction (after Kumagai and Oba) uses a static permittivity of 10.8 to 12.1 by axis.", "Each charge's spin was chosen at a k-point that splits degenerate levels, and in PBEsol unless another came close there, so a higher one may be the true one. Only the nearest neighbours are listed, so longer bonds may be left out.", "The remaining notes are on the crystal's structure and ground state.", "r²SCAN+rVV10 puts Cu's and Ag's filled d levels too high, so such a compound's gap is typically 0.6 to 1.1 eV too narrow, and can close."], "caution": "Some of these results are doubtful; see the notes after them.", "structure": {"cell": {"a": 8.691, "b": 8.729, "c": 7.32, "beta": 124.99}, "sites": [["Ag", "4a", 0, 0.1568, 0], ["In", "4a", 0.0345, 0.3861, 0.5001], ["Te", "4a", 0.1433, 0.1172, 0.7469], ["S", "4a", 0.1464, 0.3856, 0.2531]], "relaxed_in": "r²SCAN+rVV10", "starting_structure": "a calculated one from the Open Quantum Materials Database"}, "values": {"host_band_gap_eV": 1.15, "stable_charges": [0, -1, -2], "transition_levels": [{"charges": "0/-1", "above_valence_band_eV": null, "below_conduction_band_eV": null}, {"charges": "-1/-2", "above_valence_band_eV": 0.8, "below_conduction_band_eV": 0.36}]}, "ground_state": {"method": "r²SCAN+rVV10", "program": "our DFT code", "energy_above_hull_meV_per_atom": 34, "magnetic_order": "none"}, "repeats": [{"of": "the study of a defect in HSE06", "report": ["Where the record gives no value, any figure that this repeat has for it isn't a value either.", "Our DFT code repeated one HSE06 run for each charge that counts, on the structure that was picked from VASP's runs, with its own PAW files. Counting from the valence-band top, it has (0/−1) at 0.27 eV (0.28 eV); (−1/−2) at 0.80 eV (0.80 eV). VASP's values are in brackets. The gap, the step from the supercell's k-point to the true valence-band top and the permittivity weren't repeated. Our DFT code's orbitals weren't examined, so VASP's runs decide which states count.", "VASP finds no donor level, and the states that our DFT code repeated give none."], "run_times": {"this_calculation": ["Our DFT code, HSE06 single point, 5 runs (48 atoms, 1 k-point): from 90 s to 7.8 min (spin-polarised, charged cell) on 16 vCPUs (Intel Xeon), summing to 23 min.", "pydefect, finite-size charge corrections, 3 runs: 2 s each on 4 vCPUs (Intel Xeon), summing to 6 s.", "Our DFT code, r²SCAN+rVV10 single point with band energies (8 atoms, 80 k-points, bands at 26 k-points): 20 s on 4 vCPUs (Intel Xeon).", "Together these used 6.1 vCPU-hours."]}}], "notes_on_the_results": {"notes": ["VASP then ran HSE06 on five of the defect's structures and on the perfect cell, with the atoms held. Those are the states that were stable in r²SCAN or might become so, with any other spin that lay lowest in PBEsol but that neither of the two could hold, and the hybrid hasn't tested any other charge. The valence-band top is the perfect cell's highest level, moved by r²SCAN's step from its k-point to the true top, and the gap of 1.2 eV is HSE06's by our DFT code. These values leave out spin–orbit coupling, which narrows the ground state's gap by 0.05 eV.", "A carrier is widely spread in the hybrid. In so small a cell its exchange with itself and the size correction then make its level too deep, so that isn't settled. In our tests such acceptors came out 0.15 to 0.35 eV deeper than measured.", "As the Fermi level rises through the gap, the defect's charge goes from 0 to −1, then −2. (0/−1) isn't settled, and came out 0.28 eV above the valence-band top and 0.87 eV below the conduction-band bottom. (−1/−2) lies 0.80 eV above the valence-band top and 0.36 eV below the conduction-band bottom. No positive state was found to be stable in the gap (though the crossing (+1/0) lies only 0.15 eV inside the valence band).", "Counting from the valence-band top, the study from r²SCAN+rVV10's energies, in the same gap, has (0/−1) at 0.15 eV; (−1/−2) at 0.92 eV. Not all of that study's levels are settled.", "At a charge of −2, it has 2 S at 2.49 Å and 2 Te at 2.80 Å, where In had 2 S at 2.50 Å and 2 Te at 2.78 Å. At a charge of −1, with one unpaired electron and 52% of the atoms' spin on two Te and one Ag, it has 2 S at 2.49 Å and 2 Te at 2.78 Å, where In had 2 S at 2.50 Å and 2 Te at 2.78 Å. At a charge of 0, with two unpaired electrons and 47% of the atoms' spin on two Te, one Ag and one S, it has 2 S at 2.47 Å and 2 Te at 2.78 Å, where In had 2 S at 2.50 Å and 2 Te at 2.78 Å.", "At a charge of 0 a carrier has a wide orbital, which in so small a cell gains up to 0.10 eV too much by exchange with itself, so it may be bound that much less.", "At a charge of +2 at least one starting structure didn't settle, or rearranged the whole cell, and is left out. Where Ag has a partly filled d or f shell, its levels are less sure, since its structures and spins come from semilocal functionals, and a hybrid too can misplace such a shell."], "on_the_method": {"known_error": "This sort of defect wasn't checked systematically, but donors' levels deeper than 0.1 eV were 0.3 eV from measured ones on average, and anion vacancies' 0.5 eV."}}, "run_times": {"this_property": ["Our DFT code, r²SCAN single point, 2 runs (8 atoms): 7 s (45 k-points) and 15 s (180 k-points) on 4 vCPUs (AMD EPYC).", "Our DFT code, r²SCAN single point with band energies (8 atoms, 5×5×5 k-mesh, bands at 171 k-points): 21 s on 16 vCPUs (AMD EPYC).", "Our DFT code, r²SCAN single point with band energies (8 atoms, 5×5×5 k-mesh, bands at 5 k-points): 23 s on 4 vCPUs (AMD EPYC).", "Our DFT code, HSE06 single point with band energies (8 atoms, 75 k-points, bands at 1 k-point): 2.2 min on 16 vCPUs (AMD EPYC).", "Our DFT code, HSE06 single point (8 atoms, 75 k-points): 1.8 min on 16 vCPUs (AMD EPYC).", "Our DFT code, r²SCAN single point with band energies (8 atoms, 80 k-points, bands at 4 k-points): 12 s on 4 vCPUs (AMD EPYC).", "Our DFT code, r²SCAN DFPT Γ-point phonons, permittivity and Born charges with their ground state (8 atoms, 180 k-points, further k-points of its own for the field's response): 2.6 min on 16 vCPUs (AMD EPYC).", "pydefect, finite-size charge corrections, 30 runs: 2 to 3 s each on 4 vCPUs, summing to 65 s.", "Its runs, timed or not, include those on the perfect crystal, and the semilocal search for the defect's structures."]}}